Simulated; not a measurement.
{"formula": "Ca2ZnN2", "space_group": "I4/mmm", "property": "point defect", "of": {"defect": "N on Zn's site"}, "method": {"name": "HSE06 supercell at one k-point, with the atoms held where r²SCAN left them after a search in PBEsol, and corrected for its size", "program": "VASP 6.6.1, with our DFT code for the band gap and the permittivities, and pydefect 0.10.1 for the correction", "known_error": "This sort of defect wasn't checked systematically, but donors' levels deeper than 0.1 eV were 0.3 eV from measured ones on average, and anion vacancies' 0.5 eV."}, "notes": ["Charges from +3 to +1 were calculated, in a supercell of 60 atoms whose images lie 10.1 Å apart. There, at one mean-value k-point, away from Γ, VASP relaxed nine defect structures with PBEsol, and then, with r²SCAN, the best at each charge that the defect held. A relaxation stops, often at its first step in the second functional, once it is predicted to gain under 4 meV more in the first or 8 meV in the second, and that gain is counted. One that runs out of steps may have up to 50 meV left. The size correction (after Kumagai and Oba) uses a static permittivity of 14.0 to 14.1 by axis.", "Only the nearest neighbours are listed, so longer bonds may be left out."], "caution": "Some of these results are doubtful; see the notes after them.", "values": {"host_band_gap_eV": 1.65, "stable_charges": null, "transition_levels": [{"charges": "+3/+1", "above_valence_band_eV": 0.42, "below_conduction_band_eV": 1.23}, {"charges": "+1/0", "above_valence_band_eV": null, "below_conduction_band_eV": null}]}, "structure": {"cell": {"a": 3.571, "c": 12.503}, "sites": [["Ca", "4e", 0, 0, 0.3369], ["Zn", "2a", 0, 0, 0], ["N", "4e", 0, 0, 0.1456]], "relaxed_in": "r²SCAN", "starting_structure": "a measured one from the Crystallography Open Database"}, "ground_state": {"method": "r²SCAN", "program": "our DFT code", "energy_above_hull_meV_per_atom": 0, "magnetic_order": "none"}, "notes_on_the_results": {"notes": ["VASP then ran HSE06 on three of the defect's structures and on the perfect cell, with the atoms held. Those are the states that were stable in r²SCAN or might become so, and the hybrid hasn't tested any other charge. The valence-band top is the perfect cell's highest level, moved by r²SCAN's step from its k-point to the true top, and the gap of 1.6 eV is HSE06's by our DFT code.", "The study in r²SCAN has these doubts. No charge more negative than +1 was calculated. The defect may rearrange again to take more carriers, so which of those are stable isn't known. The hybrid ran only on its structures, so a level beside a charge of 0 isn't settled here either.", "As the Fermi level rises through the gap, the defect's charge seems to go from +3 to +1, then 0. (+3/+1) lies 0.42 eV above the valence-band top and 1.23 eV below the conduction-band bottom. It takes more than one electron at once (negative U), and there the charge +2 lies 0.12 eV higher. (+1/0) isn't settled: at a charge of 0, its electron might trap itself in so polar a crystal, and no distortion that would trap it was calculated. It isn't known whether the defect can turn negative.", "Counting from the valence-band top, the study from r²SCAN's energies, in the same gap, has (+3/+1) at 0.35 eV; (+1/0) not settled. Not all of that study's levels are settled.", "At a charge of +3, it has 2 N at 1.18 Å, where Zn had 2 N at 1.82 Å, and one N atom has moved 0.8 Å towards the defect's site. At a charge of +1, it has 2 N at 1.30 to 1.35 Å, where Zn had 2 N at 1.82 Å, and lies 0.6 Å off the site, and one N atom has moved 1.3 Å towards the defect's site.", "At a charge of +2, HSE06 leaves a force of 1.1 eV/Å, net of any in the perfect cell, on an atom of a localised state that misses being stable by 0.12 eV, so that state might gain up to some tenths of an eV by relaxing.", "The remaining notes are on the crystal's structure and ground state.", "At its size, the gap in r²SCAN is typically 20 to 40% too narrow, by our tests, and can be under half the real one."]}, "run_times": {"this_property": ["Our DFT code, r²SCAN single point (5 atoms, 147 k-points): 5 s on 4 vCPUs (AMD EPYC).", "Our DFT code, HSE06 single point with band energies (5 atoms, 243 k-points, bands at 4 k-points): 34 s on 16 vCPUs (AMD EPYC).", "Our DFT code, r²SCAN single point with band energies (5 atoms, 243 k-points, bands at 4 k-points): 5 s on 4 vCPUs (AMD EPYC).", "Our DFT code, r²SCAN DFPT Γ-point phonons, permittivity and Born charges with their ground state (5 atoms, 288 k-points, further k-points of its own for the field's response): 30 s on 4 vCPUs (Intel Xeon 6975P-C).", "pydefect, finite-size charge corrections, 15 runs: 2 s each on 4 vCPUs, summing to 30 s.", "Its runs, timed or not, include those on the perfect crystal, and the semilocal search for the defect's structures."]}}